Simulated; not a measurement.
{"material": "amorphous SiO₂/largely crystalline HfO₂ with an oxide layer of 75% Lu and 25% Ba", "family": "dipole layers between amorphous silica and largely crystalline hafnia", "design": {"dopant": "Lu", "codopant": "Ba", "share": 25}, "added_cations_1e14_per_cm2": {"Ba": 1.81, "Lu": 5.44}, "method": "Learned potentials made this structure. NEP89 quenched the two films, and PET-MAD relaxed them, and then, with every mass set to 25 u, melted the middle of the stack at 5000 K, held it at 3200 K for 4.5 ps, cooled it to 1400 K in 9 ps and then to 100 K, and relaxed it. r²SCAN at 500 eV (PAW, Γ point, dipole correction) then relaxed it for up to 12 steps, towards 0.12 eV/Å. Atoms tagged 0 stayed where the potentials put them, and those tagged 2 moved as one body. The undoped stacks' and crystalline oxides' values were calculated beforehand in the DFT code, with the same PAW files. A threshold shift is the vacuum step of a blank, which is the same stack with a layer of HfO₂, less this stack's.", "check_against_measurements": "This method missed its check: for six elements, differences between mean shifts were 0.32 V off, where 0.25 was allowed and predicting no change gives 0.44. That supports a large change's direction, and not its size. The other quantities are unchecked. No measured shift was compared for Ba. No measured shift was compared for Lu.", "limits": "There is no silicon channel, gate metal or fixed charge, and the layer was put at the interface by hand. The potentials have no explicit long-range electrostatics. PET-MAD's energies favour large dipoles more than r²SCAN's do, so it probably exaggerates differences between layers. The slab's free faces can set its gap. The melt's height is fixed by an assumed volume for each oxide, which the added thickness mostly repeats.", "note": "This is one small glass. Its step scatters from glass to glass by 0.6 to 1.2 V, depending on the layer, so only the mean of many is a prediction. A state's shares are as the DFT code divides it among the atoms, and another division would give other shares.", "zero_of_the_shifts": "The blank only adds HfO₂ to HfO₂, which should shift nothing, yet its vacuum step lies 0.26 ± 0.05 V from that of the stack with no layer, for an unknown cause. So the zero of these shifts is unsure by about that much, and those from the blank were mostly more negative than the measured ones.", "threshold_shift_of_all_cells_V": {"mean": -0.548, "standard_error": 0.073, "cells": 128, "mean_from_the_stack_with_no_layer": -0.284}, "r2SCAN": {"vacuum_step_hafnia_less_silica_eV": -1.556, "slab_gap_eV": 3.585, "highest_filled_state_shares": {"O": 0.83, "Si": 0.0, "Hf": 0.01, "Lu": 0.13, "Ba": 0.03}, "lowest_empty_state_shares": {"O": 0.39, "Si": 0.0, "Hf": 0.61, "Lu": 0.0, "Ba": 0.0}, "threshold_shift_V": 0.782, "largest_force_left_eV_per_angstrom": 0.07, "dopants": {"Ba": {"effective_coordination_number": 5.84, "oxygen_bond_angstrom": 2.799, "share_of_its_oxygens_on_Si": 0.5, "share_of_its_oxygens_on_Hf": 0.33}, "Lu": {"effective_coordination_number": 5.16, "oxygen_bond_angstrom": 2.191, "share_of_its_oxygens_on_Si": 0.42, "share_of_its_oxygens_on_Hf": 0.54}}, "Si_O_Si_bridges": 43, "oxygens_on_one_Si": 10, "O_O_bonds": 0}, "structure_from_the_learned_potentials": {"cell_angstrom": [10.5, 10.5, 29.0], "elements": "O O O O O O Si O O O O Si O Si O O O O O O Si Si O O O Si O O Si Si O O Si O O O Si Si O O O Si O Si O Si O O O O O Si Si Si O O Si Si O Si O Si O Si O O O Si O O O Si O O O Hf O O O Hf Hf Hf O O O Hf Hf O O O O O O O O O O O Hf O O Hf O Hf O Hf O O Hf Hf O O Hf O O Hf Hf Hf O O O O O Hf Hf Hf O O O O O O Hf O O O Hf Hf O O Hf Hf O O Lu Lu Ba O Lu O Ba O O Lu O O O O Lu O O O Lu", "tags": "1000110101101101010001000110101111010011010010111001100011011011001000101211222212112122121222211111122121122121211221122221211112122112111222121111111111111111111", "positions_angstrom": [[0.352, 2.891, 11.783], [0.661, 9.747, 8.098], [6.392, 0.08, 5.834], [7.056, 6.276, 7.723], [9.153, 0.894, 11.526], [6.61, 4.64, 9.715], [3.548, 4.322, 8.345], [0.783, 0.59, 12.93], [1.014, 5.761, 5.476], [2.016, 9.205, 10.572], [8.424, 6.992, 12.042], [2.032, 4.522, 5.774], [4.63, 5.946, 12.038], [6.9, 9.288, 9.855], [0.21, 8.219, 5.98], [8.447, 2.139, 9.403], [8.786, 9.761, 6.823], [7.158, 4.853, 12.987], [6.623, 9.384, 8.248], [3.448, 2.837, 8.993], [7.683, 5.137, 8.654], [4.418, 7.108, 13.283], [4.848, 4.446, 7.376], [6.923, 8.059, 5.898], [3.56, 4.6, 5.123], [10.309, 6.221, 9.476], [8.805, 3.484, 14.324], [0.083, 6.417, 7.887], [1.594, 10.211, 9.384], [8.781, 2.547, 7.848], [8.489, 8.993, 10.13], [0.271, 5.253, 12.866], [2.413, 8.331, 11.85], [3.921, 8.474, 12.474], [0.452, 0.403, 5.72], [2.518, 4.296, 11.797], [10.4, 6.648, 6.277], [6.131, 1.59, 6.401], [0.61, 4.969, 10.133], [9.627, 9.093, 12.544], [1.228, 3.154, 5.326], [0.861, 4.412, 11.664], [7.602, 1.926, 6.96], [0.953, 1.858, 6.287], [3.67, 5.352, 9.587], [5.069, 4.354, 5.769], [8.727, 5.913, 9.641], [6.106, 8.092, 10.536], [5.759, 7.478, 14.08], [2.431, 1.623, 6.896], [10.278, 2.245, 7.341], [0.19, 1.317, 11.589], [7.855, 1.5, 10.795], [3.51, 1.493, 8.088], [5.62, 2.829, 5.449], [5.017, 1.381, 7.554], [9.24, 8.161, 11.289], [7.385, 3.3, 13.424], [8.871, 6.285, 5.79], [3.302, 5.551, 11.137], [0.862, 0.921, 10.168], [7.275, 6.494, 6.132], [10.486, 7.516, 10.438], [0.314, 9.62, 13.5], [2.263, 4.556, 7.386], [8.531, 4.134, 7.716], [6.746, 0.332, 10.497], [10.399, 9.663, 6.653], [6.222, 5.468, 5.377], [3.064, 0.186, 8.898], [2.339, 6.811, 11.326], [7.186, 9.444, 6.713], [7.355, 9.198, 19.46], [4.019, 10.231, 23.865], [9.486, 7.239, 17.893], [9.434, 8.255, 19.729], [9.256, 2.585, 21.864], [7.516, 7.791, 23.82], [7.522, 10.234, 23.868], [5.767, 3.832, 23.448], [5.685, 2.653, 19.792], [7.518, 1.174, 22.342], [2.485, 1.785, 18.06], [7.55, 1.384, 20.174], [4.017, 2.538, 23.815], [9.398, 3.435, 16.336], [4.022, 6.419, 22.342], [9.269, 0.055, 22.054], [0.35, 6.642, 20.082], [4.016, 4.982, 23.873], [9.467, 4.435, 18.611], [2.262, 2.578, 21.862], [0.522, 4.978, 23.877], [9.264, 7.832, 21.862], [5.771, 0.056, 22.05], [8.544, 7.167, 15.252], [4.067, 4.892, 16.599], [4.012, 3.919, 20.099], [2.422, 2.675, 19.775], [7.566, 6.682, 20.123], [7.404, 3.932, 20.044], [5.771, 9.084, 23.44], [5.764, 2.582, 21.859], [3.829, 5.317, 18.617], [7.517, 4.983, 23.877], [9.08, 2.802, 19.796], [5.899, 1.466, 18.045], [0.512, 2.536, 23.818], [9.266, 3.833, 23.452], [5.758, 7.939, 19.745], [5.77, 5.303, 22.058], [4.054, 1.405, 20.232], [7.519, 6.422, 22.347], [4.054, 6.695, 20.184], [4.167, 1.628, 15.858], [2.272, 9.08, 23.44], [0.522, 6.416, 22.345], [7.61, 0.278, 18.219], [5.76, 6.707, 18.081], [2.278, 7.828, 21.855], [7.511, 2.54, 23.82], [4.026, 7.789, 23.813], [9.27, 5.306, 22.065], [2.334, 8.397, 19.509], [4.018, 1.17, 22.34], [0.527, 5.791, 18.18], [8.866, 1.921, 17.949], [0.454, 1.853, 19.976], [7.551, 4.336, 16.717], [0.527, 7.787, 23.812], [2.036, 9.659, 17.97], [2.27, 5.3, 22.055], [9.27, 9.085, 23.445], [4.257, 9.197, 19.359], [1.521, 8.604, 13.163], [0.52, 10.227, 23.871], [7.369, 5.273, 18.524], [9.082, 8.654, 16.29], [0.585, 9.24, 20.115], [2.267, 0.052, 22.051], [0.518, 1.168, 22.345], [2.268, 3.832, 23.448], [7.492, 9.879, 16.409], [5.771, 7.831, 21.855], [4.75, 7.105, 15.997], [0.608, 0.755, 17.871], [5.566, 10.389, 14.336], [9.469, 9.79, 18.127], [3.929, 0.195, 17.548], [7.306, 2.482, 11.981], [2.249, 3.596, 15.087], [1.922, 4.401, 18.757], [2.34, 6.865, 18.109], [8.946, 5.794, 13.769], [10.386, 9.578, 15.056], [5.646, 4.151, 18.391], [0.174, 4.958, 16.294], [4.527, 9.122, 16.265], [6.673, 6.117, 11.203], [0.337, 2.093, 16.206], [3.424, 6.501, 14.371], [6.335, 2.627, 14.434], [5.535, 3.149, 16.376]]}, "structure_after_r2SCAN": {"cell_angstrom": [10.5, 10.5, 29.0], "elements": "O O O O O O Si O O O O Si O Si O O O O O O Si Si O O O Si O O Si Si O O Si O O O Si Si O O O Si O Si O Si O O O O O Si Si Si O O Si Si O Si O Si O Si O O O Si O O O Si O O O Hf O O O Hf Hf Hf O O O Hf Hf O O O O O O O O O O O Hf O O Hf O Hf O Hf O O Hf Hf O O Hf O O Hf Hf Hf O O O O O Hf Hf Hf O O O O O O Hf O O O Hf Hf O O Hf Hf O O Lu Lu Ba O Lu O Ba O O Lu O O O O Lu O O O Lu", "tags": "1000110101101101010001000110101111010011010010111001100011011011001000101211222212112122121222211111122121122121211221122221211112122112111222121111111111111111111", "positions_angstrom": [[0.394, 2.914, 11.752], [0.661, 9.747, 8.098], [6.392, 0.08, 5.834], [7.056, 6.276, 7.723], [9.155, 0.944, 11.557], [6.609, 4.624, 9.697], [3.548, 4.322, 8.345], [0.867, 0.619, 12.846], [1.014, 5.761, 5.476], [1.931, 9.237, 10.552], [8.509, 6.992, 12.038], [2.032, 4.522, 5.774], [4.671, 5.979, 11.892], [6.934, 9.275, 9.842], [0.21, 8.219, 5.98], [8.5, 2.093, 9.375], [8.786, 9.761, 6.823], [7.159, 4.876, 12.935], [6.623, 9.384, 8.248], [3.448, 2.837, 8.993], [7.683, 5.137, 8.654], [4.447, 7.18, 13.06], [4.848, 4.446, 7.376], [6.923, 8.059, 5.898], [3.56, 4.6, 5.123], [10.308, 6.218, 9.46], [8.809, 3.376, 14.066], [0.083, 6.417, 7.887], [1.576, 10.244, 9.358], [8.781, 2.547, 7.848], [8.525, 8.985, 10.104], [0.358, 5.267, 12.801], [2.406, 8.352, 11.781], [3.95, 8.55, 12.27], [0.452, 0.403, 5.72], [2.564, 4.305, 11.706], [10.4, 6.648, 6.277], [6.131, 1.59, 6.401], [0.619, 4.951, 10.065], [9.705, 9.137, 12.477], [1.228, 3.154, 5.326], [0.906, 4.422, 11.585], [7.602, 1.926, 6.96], [0.953, 1.858, 6.287], [3.66, 5.411, 9.513], [5.069, 4.354, 5.769], [8.725, 5.911, 9.643], [6.146, 8.093, 10.542], [5.785, 7.52, 13.854], [2.431, 1.623, 6.896], [10.278, 2.245, 7.341], [0.202, 1.348, 11.543], [7.873, 1.485, 10.743], [3.51, 1.493, 8.088], [5.62, 2.829, 5.449], [5.017, 1.381, 7.554], [9.29, 8.162, 11.265], [7.364, 3.298, 13.241], [8.871, 6.285, 5.79], [3.319, 5.584, 11.06], [0.834, 0.971, 10.103], [7.275, 6.494, 6.132], [10.517, 7.506, 10.407], [0.389, 9.664, 13.43], [2.263, 4.556, 7.386], [8.531, 4.134, 7.716], [6.773, 0.308, 10.49], [10.399, 9.663, 6.653], [6.222, 5.468, 5.377], [3.064, 0.186, 8.898], [2.344, 6.829, 11.266], [7.186, 9.444, 6.713], [7.237, 9.19, 19.109], [3.921, 10.212, 23.472], [9.391, 7.254, 17.558], [9.338, 8.257, 19.385], [9.157, 2.566, 21.47], [7.417, 7.772, 23.426], [7.423, 10.215, 23.474], [5.668, 3.813, 23.054], [5.579, 2.666, 19.418], [7.42, 1.155, 21.949], [2.374, 1.761, 17.682], [7.456, 1.373, 19.8], [3.918, 2.519, 23.421], [9.318, 3.41, 16.064], [3.923, 6.399, 21.948], [9.17, 0.035, 21.66], [0.256, 6.61, 19.702], [3.917, 4.962, 23.48], [9.407, 4.405, 18.226], [2.163, 2.559, 21.469], [0.423, 4.959, 23.484], [9.165, 7.813, 21.468], [5.672, 0.036, 21.657], [8.463, 7.265, 14.979], [3.969, 4.882, 16.249], [3.888, 3.898, 19.709], [2.299, 2.653, 19.379], [7.469, 6.668, 19.76], [7.33, 3.912, 19.656], [5.672, 9.064, 23.046], [5.666, 2.563, 21.466], [3.699, 5.294, 18.244], [7.418, 4.964, 23.484], [8.99, 2.777, 19.412], [5.794, 1.484, 17.68], [0.413, 2.517, 23.424], [9.167, 3.814, 23.058], [5.662, 7.936, 19.372], [5.672, 5.284, 21.664], [3.953, 1.398, 19.84], [7.42, 6.402, 21.954], [3.956, 6.678, 19.795], [4.068, 1.638, 15.51], [2.174, 9.061, 23.047], [0.424, 6.396, 21.952], [7.486, 0.282, 17.881], [5.713, 6.72, 17.715], [2.179, 7.808, 21.462], [7.412, 2.521, 23.427], [3.927, 7.77, 23.42], [9.171, 5.287, 21.672], [2.248, 8.374, 19.131], [3.92, 1.15, 21.946], [0.426, 5.804, 17.789], [8.757, 1.907, 17.565], [0.35, 1.818, 19.593], [7.462, 4.374, 16.343], [0.428, 7.767, 23.418], [1.948, 9.625, 17.602], [2.172, 5.281, 21.662], [9.171, 9.066, 23.052], [4.163, 9.189, 19.002], [1.584, 8.626, 13.14], [0.421, 10.208, 23.477], [7.282, 5.276, 18.156], [9.006, 8.714, 16.019], [0.508, 9.198, 19.767], [2.168, 0.033, 21.658], [0.419, 1.149, 21.951], [2.169, 3.813, 23.054], [7.425, 9.938, 16.061], [5.673, 7.812, 21.462], [4.711, 7.14, 15.728], [0.519, 0.719, 17.439], [5.512, 10.422, 13.991], [9.35, 9.814, 17.862], [3.837, 0.206, 17.199], [7.268, 2.555, 11.787], [2.147, 3.645, 14.725], [1.795, 4.382, 18.358], [2.251, 6.848, 17.715], [9.02, 5.726, 13.745], [10.446, 9.673, 14.984], [5.552, 4.182, 18.05], [-0.021, 5.043, 15.875], [4.475, 9.153, 15.944], [6.756, 6.125, 11.176], [0.299, 2.154, 15.872], [3.396, 6.598, 14.103], [6.313, 2.578, 14.204], [5.416, 3.151, 16.048]]}, "run_times": ["melt and quench of 2 cells with the learned potential PET-MAD, 64 runs (163 atoms): 1,997 to 6,034 s each on 4 vCPUs (AMD EPYC, Intel Xeon).", "r²SCAN relaxation, 128 runs (163 atoms): 150 to 2,032 s each on 16 vCPUs (AMD EPYC, Intel Xeon).", "HSE06 single point, 4 runs (163 atoms): 460 to 1,134 s each on 16 vCPUs (AMD EPYC, Intel Xeon)."]}